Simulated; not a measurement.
{"formula": "C10H12AgN5O3", "space_group": "C2/c", "property": "band gap", "method": {"name": "HSE06, without phonons or spin–orbit coupling, but for the values that name the coupling", "program": "dft", "known_error": ""}, "notes": ["HSE06's band edges were sought on its k-mesh, at points where the ground state's bands lie at or near their edges, and where its own levels pointed to a narrower gap. So a place that symmetry doesn't fix is usually taken from those bands, and is only rough.", "Coordinates of k are in the reciprocal axes of the conventional cell."], "values": {"band_gap_eV": 3.97, "gap_type": "direct", "valence_top_at": "near k = (0.28, 0, 0.41)", "conduction_bottom_at": "near k = (0.28, 0, 0.41)", "least_direct_gap_eV": 3.97, "band_gap_with_spin_orbit_eV": 3.96}, "structure": {"cell": {"a": 6.959, "b": 11.959, "c": 14.774, "beta": 94.24}, "sites": [["Ag", "4e", 0, 0.1073, 0.25], ["C", "8f", 0.0007, 0.1951, 0.4408], ["C", "8f", 0.0299, 0.2021, 0.5335], ["C", "8f", 0.1548, 0.1257, 0.5806], ["C", "8f", 0.2054, 0.0451, 0.435], ["C", "8f", 0.2441, 0.0456, 0.5276], ["O", "4e", 0, 0.509, 0.25], ["O", "8f", 0.1298, 0.3334, 0.7954], ["N", "4e", 0, 0.6143, 0.25], ["N", "8f", 0.0851, 0.1181, 0.3902], ["N", "8f", 0.1856, 0.1269, 0.6716], ["H", "8f", 0.0422, 0.2661, 0.9298], ["H", "8f", 0.0957, 0.2531, 0.0961], ["H", "8f", 0.1417, 0.1928, 0.7077], ["H", "8f", 0.1599, 0.4837, 0.9402], ["H", "8f", 0.211, 0.4239, 0.2988], ["H", "8f", 0.2281, 0.4835, 0.1066]], "relaxed_in": "r²SCAN+rVV10", "starting_structure": "a measured one from the Crystallography Open Database"}, "ground_state": {"method": "r²SCAN+rVV10", "program": "dft", "energy_above_hull_meV_per_atom": 309, "band_gap_eV": 2.92, "magnetic_order": "none"}, "notes_on_the_results": {"notes": ["The valence bands are as high at Γ, to within 0.01 eV.", "The gap with spin–orbit coupling is HSE06's, less the 0.01 eV that the coupling takes from the gap in r²SCAN on this structure.", "The remaining notes are on the crystal's structure and ground state.", "Its volume ends 7% smaller than in the measured structure from which it began. The calculation leaves out thermal and zero-point expansion."]}, "run_times": {"this_property": ["HSE06 single point with band energies (62 atoms, 24 k-points, bands at 4 k-points): 1.9 min on 32 vCPUs (Intel Xeon).", "r²SCAN single point, 2 runs (62 atoms): 13 s (16 k-points) and 18 s (75 k-points) on 16 vCPUs (Intel Xeon).", "r²SCAN single point with band energies, 2 runs (62 atoms, 16 k-points): 17 s (bands at 22 k-points) and 21 s (bands at 57 k-points) on 16 vCPUs (Intel Xeon).", "r²SCAN+SOC single point with band energies (62 atoms, 16 k-points, with a search for the band edges over many further k-points): 40 s on 16 vCPUs (Intel Xeon).", "Together these used 89 vCPU-minutes.", "Of these, the runs added for a study of the band edges with spin–orbit coupling (methods run: r²SCAN, r²SCAN+SOC) used 29 vCPU-minutes.", "A calculation may also rest on runs that weren't added for it."]}}